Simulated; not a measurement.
{"formula": "BaMnO3", "space_group": "P6_3cm", "property": "effective masses", "method": {"name": "r²SCAN+U without spin–orbit coupling or phonons, as the bare bands' conductivity masses, averaged over each edge's carriers at 300 K", "program": "The DFT code and BoltzTraP2 26.3.1"}, "notes": ["A carrier's mass is the harmonic mean over directions.", "The distance to the next band is the least at one k-point, among the states within 0.1 eV of the edge.", "The moments are held in their order, which a real crystal may have lost at 300 K. Another order, even of nearly the same energy, can halve or double a heavy mass.", "These masses can depend strongly on the U, and with the same U two codes differed by a quarter in one of our tests. Real carriers in such a crystal may hop as small polarons, which are left out.", "The remaining notes are on the crystal's structure and ground state.", "In our tests on oxides, the gap in r²SCAN with a U missed measured ones by 0.5 eV on average, and was about as often too wide as too narrow.", "r²SCAN+U can choose the wrong magnetic order, or give one to a crystal that really has none."], "caution": "Some of these results are doubtful; see the notes after them.", "values": {"electron_mass_mₑ": 3.8, "electron_masses_by_direction_mₑ": {"in the ab plane": 7.5, "along c": 1.9}, "electron_density_of_states_mass_mₑ": 6.6, "effective_density_of_conduction_states_at_300_K_per_cm3": 4.2e+20, "conduction_bottom_at": "Γ", "distance_to_the_next_conduction_band_of_its_spin_eV": 0.0, "hole_mass_mₑ": 4.3, "hole_masses_by_direction_mₑ": {"in the ab plane": 5.1, "along c": 3.3}, "hole_density_of_states_mass_mₑ": 4.6, "effective_density_of_valence_states_at_300_K_per_cm3": 2.5e+20, "valence_top_at": "Γ", "distance_to_the_next_valence_band_of_its_spin_eV": 0.02}, "structure": {"cell": {"a": 9.906, "c": 4.868}, "sites": [["Ba", "6c", 0.3338, 0, 0], ["Mn", "2a", 0, 0, 0.1899], ["Mn", "4b", "1/3", "2/3", 0.2934], ["O", "6c", 0.1477, 0, 0.4378], ["O", "12d", 0.1856, 0.5188, 0.545]], "relaxed_in": "r²SCAN+U (U = 1.7 eV on Mn)", "starting_structure": "a calculated one from the Alexandria database"}, "ground_state": {"method": "r²SCAN+U", "program": "dft", "energy_above_hull_meV_per_atom": 0, "magnetic_order": "antiferromagnetic"}, "notes_on_the_results": {"notes": ["Two bands of one spin meet at the conduction bottom, to within 5 meV."], "on_the_method": {"known_error": "We have no test on magnets or on bands as narrow as its electrons' and holes', whose masses depend strongly on the functional and the U, and whose real carriers often hop as small polarons."}}, "run_times": {"this_property": ["r²SCAN+U single point with band energies, 5 runs (30 atoms, 128 k-points, spin-polarised): from 65 s (bands at 41 k-points) to 9.9 min (bands at 320 k-points) on 16 vCPUs, summing to 29 min.", "BoltzTraP2, band interpolation and Boltzmann transport (30 atoms, 32 bands, 486 irreducible k-points): 11 s on 4 vCPUs (Intel Xeon).", "Together these used 7.7 vCPU-hours."]}}